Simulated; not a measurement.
{"formula": "Pd2OCl2", "space_group": "I4_1/amd", "property": "dielectric response", "method": {"name": "r²SCAN perturbation theory, at 0 K", "program": "dft", "known_error": "In our tests against measurements, in r²SCAN, electronic permittivities over 5, in transition metals' compounds, were typically 16% too high (12 crystals), and static ones under 20 in those compounds were 13% off (10, mostly measured at room temperature)."}, "notes": ["In our tests on crystals that have gaps under 1.5 eV and no Pb or Bi, the electronic permittivity was up to 40% off.", "The indices and the reflectance, at normal incidence, hold well below the gap and above the vibrations, and the polarisability is by Clausius and Mossotti's relation. A single permittivity is a mean over directions, and the single index and the reflectance follow from the mean electronic permittivity. The principal indices are listed lowest first, and the birefringence is their spread.", "Tensors have x along a and y in the plane of a and b, and a Born tensor is that of the atom at its site's listed position, with a row for each direction of the field.", "The listed frequencies are harmonic, at Γ and transverse, with each degenerate set given once. Stability away from Γ wasn't calculated."], "caution": "Some of these results are doubtful; see the notes after them.", "structure": {"origin_choice": 2, "cell": {"a": 6.368, "c": 9.879}, "sites": [["Pd", "8c", 0, 0, 0], ["O", "4a", 0, 0.75, 0.125], ["Cl", "8e", 0, 0.25, 0.1735]], "relaxed_in": "r²SCAN", "starting_structure": "a calculated one from the Materials Project"}, "values": {"static_permittivity": 7.5, "electronic_permittivity": 6.36, "ionic_permittivity": 1.15, "refractive_index": 2.52, "principal_refractive_indices": [2.47, 2.47, 2.622], "birefringence": 0.152, "reflectance_below_the_gap": 0.187, "electronic_polarisability_Å3_per_formula_unit": 15.3, "static_permittivity_tensor": [[7.29, 0, 0], [0, 7.29, 0], [0, 0, 7.93]], "electronic_permittivity_tensor": [[6.1, 0, 0], [0, 6.1, 0], [0, 0, 6.87]], "born_charges_e": [{"site": "Pd", "mean": 1.31, "tensor": [[-0.33, 0, 0], [0, 3.02, -0.13], [0, -1.36, 1.23]]}, {"site": "O", "mean": -0.95, "tensor": [[-1.04, 0, 0], [0, -1.04, 0], [0, 0, -0.77]]}, {"site": "Cl", "mean": -0.83, "tensor": [[-0.16, 0, 0], [0, -1.48, 0], [0, 0, -0.85]]}], "infrared_active_frequencies_cm-1": [92, 117, 185, 191, 291, 328, 601, 643], "permittivity_that_each_adds": [0.09, 0.0, 0.32, 0.31, 0.29, 0.02, 0.1, 0.02], "other_optical_frequencies_cm-1": [97, 102, 138, 152, 245, 259, 270, 272, 338, 501, 562], "highest_polar_longitudinal_frequency_cm-1": 647}, "ground_state": {"method": "r²SCAN", "program": "dft", "energy_above_hull_meV_per_atom": 26, "magnetic_order": "none"}, "notes_on_the_results": {"notes": ["The k-mesh may be coarse for the vibrations. It wasn't refined further, since a small error in their forces would change the static permittivity by under 4%.", "The least direct gap is only 1.23 eV in r²SCAN, whose gaps are usually too narrow, so the electronic permittivity and the figures that grow with it may be too large. In our tests r²SCAN's ε∞ was 7% above measurement in GaAs, but 29% in Cu₂O, whose band edge has d states.", "Of the 1.15 that the ions add to the mean permittivity, 0.32 comes from the vibration at 185 cm⁻¹ (kinetic energy 89% Pd), 0.31 from that at 191 cm⁻¹ (73% Pd and 24% Cl) and 0.29 from that at 291 cm⁻¹ (56% Cl and 43% Pd). The polar vibrations' mean frequency, weighted by what each adds and taken over inverse squares, is 189 cm⁻¹.", "The lowest optical vibration's kinetic energy is 65% Cl and 34% Pd, and the highest one's 92% O.", "The structure's symmetry forbids piezoelectricity.", "The remaining notes are on the crystal's structure and ground state.", "In our tests on compounds of Rh, Ir, Pd, Pt or Au with oxygen or a halogen, so narrow a gap in r²SCAN was typically 45 to 65% narrower than HSE06's, which may itself be too wide."]}, "run_times": {"this_property": ["r²SCAN DFPT Γ-point phonons, permittivity and Born charges with their ground state (10 atoms, 5×5×5 k-mesh, further k-points of its own for the field's response): 34 s on 16 vCPUs (AMD EPYC)."]}}